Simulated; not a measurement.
{"formula": "CuP2Se", "space_group": "Pbca", "property": "point defect", "of": {"defect": "S on Se's site"}, "method": {"name": "HSE06 supercell at one k-point, with the atoms held where r²SCAN+rVV10 left them after a search in PBEsol, and corrected for its size", "program": "VASP 6.6.1, with our DFT code for the band gap and the permittivities, and pydefect 0.10.1 for the correction"}, "notes": ["Charges from +2 to −2 were calculated, in a supercell of 128 atoms whose images lie 12.9 Å apart. There, at one mean-value k-point, away from Γ, VASP relaxed 15 defect structures with PBEsol, and then, with r²SCAN+rVV10, the best at each charge that the defect held. A relaxation stops, often at its first step in the second functional, once it is predicted to gain under 4 meV more in the first or 8 meV in the second, and that gain is counted. One that runs out of steps may have up to 50 meV left. The size correction (after Kumagai and Oba) uses a static permittivity of 10.3 to 14.8 by axis.", "VASP then ran HSE06 on one of the defect's structures and on the perfect cell, with the atoms held. Those are the states that were stable in r²SCAN or might become so, and the hybrid hasn't tested any other charge. The valence-band top is the perfect cell's highest level, moved by r²SCAN's step from its k-point to the true top, and the gap of 1.5 eV is HSE06's by our DFT code.", "An electron that might trap itself beside it wasn't sought. Only the nearest neighbours are listed, so longer bonds may be left out.", "The remaining notes are on the crystal's structure and ground state.", "r²SCAN+rVV10 puts Cu's and Ag's filled d levels too high, so such a compound's gap is typically 0.6 to 1.1 eV too narrow, and can close."], "structure": {"cell": {"a": 5.596, "b": 6.492, "c": 16.638}, "sites": [["Cu", "8c", 0.1613, 0.0742, 0.1205], ["P", "8c", 0.1975, 0.7161, 0.4072], ["P", "8c", 0.1959, 0.52, 0.996], ["Se", "8c", 0.0095, 0.7447, 0.6807]], "relaxed_in": "r²SCAN+rVV10", "starting_structure": "a calculated one from the Materials Cloud three-dimensional crystals database, as copied in the data set Massive Atomic Diversity"}, "values": {"host_band_gap_eV": 1.46, "stable_charges": [0], "transition_levels": []}, "ground_state": {"method": "r²SCAN+rVV10", "program": "our DFT code", "energy_above_hull_meV_per_atom": 0, "magnetic_order": "none"}, "notes_on_the_results": {"notes": ["The defect is neutral at every Fermi level, with no level found in the gap. No positive state was found to be stable in the gap. No negative state was found to be stable in the gap.", "Counting from the valence-band top, the study from r²SCAN+rVV10's energies, in the same gap, has no level in the gap.", "At a charge of 0, it has 1 P at 2.11 Å and 2 Cu at 2.30 to 2.34 Å, where Se had 1 P at 2.29 Å and 2 Cu at 2.40 to 2.45 Å."], "on_the_method": {"known_error": "This sort of defect wasn't checked systematically, but donors' levels deeper than 0.1 eV were 0.3 eV from measured ones on average, and anion vacancies' 0.5 eV."}}, "run_times": {"this_property": ["Our DFT code, r²SCAN single point (32 atoms, 18 k-points): 38 s on 4 vCPUs (Intel Xeon).", "Our DFT code, r²SCAN single point (32 atoms, 72 k-points): 14 s on 16 vCPUs (AMD EPYC).", "Our DFT code, r²SCAN single point with band energies, 3 runs (32 atoms, 40 k-points): from 19 s (bands at 23 k-points) to 37 s (bands at 79 k-points) on 16 vCPUs (AMD EPYC), summing to 80 s.", "Our DFT code, HSE06 single point with band energies (32 atoms, 30 k-points, bands at 4 k-points): 69 min on 32 vCPUs (AMD EPYC).", "Our DFT code, r²SCAN single point with band energies (32 atoms, 36 k-points, bands at 4 k-points): 17 s on 16 vCPUs (AMD EPYC).", "Our DFT code, r²SCAN DFPT Γ-point phonons, permittivity and Born charges with their ground state (32 atoms, 40 k-points, further k-points of its own for the field's response): 4.0 min on 16 vCPUs (AMD EPYC).", "pydefect, finite-size charge corrections, 12 runs: 2 to 3 s each on 4 vCPUs (AMD EPYC), summing to 34 s.", "Its runs, timed or not, include those on the perfect crystal, and the semilocal search for the defect's structures."]}}